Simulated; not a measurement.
{"formula": "CdZnSe2", "space_group": "R3m", "property": "relaxed structure and formation energy", "method": {"name": "r²SCAN+rVV10", "program": "dft", "known_error": "On compounds with a large volume per atom in our tests, it missed measured formation enthalpies by 0.06 eV per atom and volumes by 1.7% on average. Its competing phases and elements may have used one too. Put on one zero, their energies agreed within 0.13 meV per atom in nine of ten, but about one magnetic run in fifty ended in another state."}, "notes": ["A learned potential took the relaxation's first steps, and DFT finished it. No distortion of lower symmetry was looked for, except any that an order of spins or orbitals brings, so the crystal may be unstable against one.", "The hull is built from a list of measured and predicted phases of these elements, in the same method. Most of those were relaxed by a learned potential and then loosely by DFT, which in a few left the potential's cell as it was.", "A label such as Se1 counts that element's sites, in the structure's order.", "The formation energy is relative to hcp Cd, hcp Zn and trigonal Se.", "The relaxed crystal is itself among the listed phases, one from the Materials Project.", "The gap in r²SCAN+rVV10 is typically 20 to 30% too narrow, by our tests."], "structure": {"cell": {"a": 4.135, "c": 20.51}, "sites": [["Cd", "3a", 0, 0, 0], ["Zn", "3a", 0, 0, 0.4974], ["Se", "3a", 0, 0, 0.1282], ["Se", "3a", 0, 0, 0.6161]], "relaxed_in": "r²SCAN+rVV10", "before_relaxation": {"source": "a calculated one from the Materials Project", "space_group": "R3m", "cell": {"a": 4.225, "c": 20.751}, "sites": [["Cd", "3a", 0, 0, 0], ["Zn", "3a", 0, 0, 0.499], ["Se", "3a", 0, 0, 0.1295], ["Se", "3a", 0, 0, 0.6182]]}}, "values": {"formation_energy_eV_per_atom": -0.75, "energy_above_hull_meV_per_atom": 27, "cohesive_energy_eV_per_atom": 2.85, "band_gap_eV": 1.18, "gap_is_direct": true, "least_direct_gap_eV": 1.18, "density_g_per_cm3": 5.51, "volume_Å3_per_atom": 25.31, "magnetic_order": "none", "dimensions_of_bonding": 3, "is_polar": true, "nearest_neighbours_Å": {"Zn–Se": 2.43, "Cd–Se": 2.6}, "neighbours": {"Cd": "4 Se (3 at 2.60 and 1 at 2.63 Å) [CdSe₄ tetrahedron, angles 105 to 113°]", "Zn": "4 Se (1 at 2.43 and 3 at 2.50 Å) [ZnSe₄ tetrahedron]", "Se1": "3 Zn at 2.50 Å and 1 Cd at 2.63 Å", "Se2": "1 Zn at 2.43 Å and 3 Cd at 2.60 Å"}, "lowest_mixture_of_other_formulas": [{"formula": "CdSe", "space_group": "P6_3mc", "share_of_atoms": 0.5, "formation_energy_eV_per_atom": -0.726, "structure_is_from": "the Materials Project"}, {"formula": "ZnSe", "space_group": "F-43m", "share_of_atoms": 0.5, "formation_energy_eV_per_atom": -0.828, "structure_is_from": "the Materials Project"}], "energy_above_that_mixture_meV_per_atom": 27}, "measured": ["Measured on ZnCdSe2 (alloy, F-43m): band gap 2.1 eV (experimental value quoted from Adachi's 2009 compilation)."], "notes_on_the_results": {"notes": ["Through its 4 Se, Cd shares corners with 6 Cd (Cd–Se–Cd 105°) and 6 Zn. Through its 4 Se, Zn shares corners with 6 Cd and 6 Zn (Zn–Se–Zn 112°).", "Another structure of this formula, one built by analogy in space group I-42d, lies 23 meV per atom below the crystal. That structure has a formation energy of −0.773 eV per atom and 25.2 Å³ per atom, and is listed with 8 atoms in its primitive cell. On its own mesh of k-points, that structure's gap is 1.4 eV in r²SCAN+rVV10.", "No moments survive from a start with parallel spins.", "The band gap is direct, at Γ."]}, "run_times": {"relaxation_and_ground_state": ["The learned potential PET-MAD, first guess at the structure, which DFT may not use (4 atoms): 9 s on 4 vCPUs (Intel Xeon).", "r²SCAN+rVV10 single point, 2 runs (4 atoms): 8 s (108 k-points, spin-polarised) and 9 s (392 k-points) on 4 vCPUs (AMD EPYC).", "r²SCAN+rVV10 relaxation (4 atoms, 108 k-points, 5 steps): 7 s on 4 vCPUs (AMD EPYC).", "r²SCAN+rVV10 single point with band energies, 2 runs (4 atoms, 108 k-points): 4 s (bands at 3 k-points) and 7 s (bands at 68 k-points) on 4 vCPUs (AMD EPYC).", "Together these used 2.9 vCPU-minutes."]}}